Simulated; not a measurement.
{"formula": "Ni8Ge2Sb", "space_group": "C2/m", "property": "electric field gradients and quadrupole couplings", "method": {"name": "r²SCAN", "program": "our DFT code", "known_error": "In our tests on 74 crystals, 83 quadrupole couplings of various elements lay typically 10% from the measured ones, and within 25% four times in five, though small ones can be far off."}, "notes": ["The gradients are for atoms at rest. Vzz is the tensor's principal value of largest size. A coupling is the size of eQVzz/h, for the isotope's tabulated quadrupole moment Q (Stone, IAEA, INDC(NDS)-0833, 2021). A site's number counts its element's sites in the structure's order.", "Spin–orbit coupling is left out, which can move the gradients at and beside Sb. In our tests it moved some heavy elements' by next to nothing, and Bi's in Bi₂Se₃ by over half.", "The gradient at Ni1, Ni2, Ni3 and Ni4 is less sure than the known error says. In our repeats of gradients over 0.3 × 10²¹ V/m² that passed our other checks, our DFT code's and VASP's sizes differed by over a quarter at 17 of 48 sites of Ni and 12 of 44 of Ir, against 4% of all others."], "caution": "Some of these results are doubtful; see the notes after them.", "structure": {"cell": {"a": 13.138, "b": 3.668, "c": 5.843, "beta": 110.83}, "sites": [["Ni", "4i", 0.0926, 0, 0.4692], ["Ni", "4i", 0.1773, 0, 0.9255], ["Ni", "4i", 0.3349, 0, 0.7596], ["Ni", "4i", 0.4653, 0, 0.2711], ["Ge", "4i", 0.2977, 0, 0.3291], ["Sb", "2a", 0, 0, 0]], "relaxed_in": "r²SCAN", "starting_structure": "a calculated one from the Alexandria database"}, "values": {"sites": {"Ni1": {"Vzz_1e21_V_per_m2": 1.61, "asymmetry": 0.65, "isotope": "61Ni", "quadrupole_coupling_size_MHz": 6.31, "highest_NQR_line_MHz": 3.37}, "Ni2": {"Vzz_1e21_V_per_m2": 1.61, "asymmetry": 0.69, "isotope": "61Ni", "quadrupole_coupling_size_MHz": 6.31, "highest_NQR_line_MHz": 3.4}, "Ni3": {"Vzz_1e21_V_per_m2": -4.03, "asymmetry": 0.33, "isotope": "61Ni", "quadrupole_coupling_size_MHz": 15.8, "highest_NQR_line_MHz": 8.04}, "Ni4": {"Vzz_1e21_V_per_m2": -2.13, "asymmetry": 0.94, "isotope": "61Ni", "quadrupole_coupling_size_MHz": 8.33, "highest_NQR_line_MHz": 4.74}, "Ge": {"Vzz_1e21_V_per_m2": 5.75, "asymmetry": 0.47, "isotope": "73Ge", "quadrupole_coupling_size_MHz": 27.3, "highest_NQR_line_MHz": 4.46}, "Sb": {"Vzz_1e21_V_per_m2": -9.71, "asymmetry": 0.05, "Vzz_axis": "at 34° to its shortest bond (to Ni)", "isotope": "121Sb", "quadrupole_coupling_size_MHz": 127, "highest_NQR_line_MHz": 38.2}}}, "ground_state": {"method": "r²SCAN", "program": "our DFT code", "energy_above_hull_meV_per_atom": 71, "magnetic_order": "none"}, "notes_on_the_results": {"notes": ["By Löwdin's projections, Sb's p orbital along the axis of Vzz holds 1.26 electrons, and the two across it 1.20 each on average. These counts move charge from anions to cations, so they compare only between sites with like neighbours, and to about 0.03 electron. In our tests an imbalance of under 0.2 electron followed the gradient poorly.", "At Ni1, Ni2, Ni3, Ni4 and Ge, a coarser mesh of k-points may change the gradient by up to a quarter, or by 0.04 × 10²¹ V/m² where it is small.", "Where the asymmetry is near 1, Vzz's sign and axis say little."]}, "run_times": {"this_property": ["Our DFT code, r²SCAN single point with electric field gradients, 2 runs (11 atoms): 35 s (648 k-points) and 66 s (1,617 k-points) on 16 vCPUs (Intel Xeon).", "Our DFT code, r²SCAN single point (11 atoms, 648 k-points): 51 s on 16 vCPUs (Intel Xeon).", "Together these used 41 vCPU-minutes."]}}